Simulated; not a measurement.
{"formula": "CoCu", "space_group": "R-3m", "property": "Bader charges", "method": {"name": "r²SCAN, with Bader's analysis of the density", "program": "our DFT code", "known_error": "In our tests on over 100 crystals, our DFT code's and VASP's mean charges of an element differed by 0.01 e in the median, and by about 0.3 e at most, in perchlorates, where our DFT code's match a calculation with all the electrons."}, "notes": ["A Bader charge is not an oxidation state: in a salt it's usually smaller, and in an alloy it also counts how the atoms share the space.", "Our own script averages the atoms' charges, and gives any maximum of the density on a bond between two like atoms of a non-metal or metalloid to those atoms.", "Electrons between the atoms, as in an electride, count as an atom's unless the density has a maximum there.", "The remaining notes are on the crystal's structure and ground state.", "r²SCAN puts the magnetic metals Cr, Fe and Co too low in energy beside many of their compounds, so one that has been made can seem unstable, most of all where that element is among its competing phases.", "r²SCAN can give a metal moments that are too large, or that the real one lacks, and can choose the wrong order."], "caution": "The crystal's structure or ground state is in some doubt; see the notes after the results.", "values": {"mean_charges_e": {"Co": 0.03, "Cu": -0.03}, "mean_basin_volumes_Å3": {"Co": 10.9, "Cu": 11.2}}, "structure": {"cell": {"a": 2.491, "c": 24.732}, "sites": [["Co", "6c", 0, 0, 0.1275], ["Cu", "6c", 0, 0, 0.3756]], "relaxed_in": "r²SCAN", "starting_structure": "a calculated one from the Open Quantum Materials Database"}, "ground_state": {"method": "r²SCAN", "program": "our DFT code", "energy_above_hull_meV_per_atom": 70, "magnetic_order": "antiferromagnetic", "kind_of_order_is_decided_in_this_method": false}, "notes_on_the_results": {"notes": ["The remaining notes are on the crystal's structure and ground state.", "Another structure of this formula, one from OQMD in space group P3m1, lies 28 meV per atom below the crystal.", "The magnetic order is undecided, since the lowest states are too close to rank with confidence."]}, "run_times": {"this_property": ["Our DFT code, r²SCAN single point with Bader charges (8 atoms, 2,700 k-points, spin-polarised): 2.1 min on 16 vCPUs (Intel Xeon)."]}}